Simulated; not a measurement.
{"material": "amorphous SiO₂/largely crystalline HfO₂ with an oxide layer of 50% Sr and 50% Ta", "family": "dipole layers between amorphous silica and largely crystalline hafnia", "design": {"dopant": "Ta", "codopant": "Sr", "share": 50}, "added_cations_1e14_per_cm2": {"Sr": 3.63, "Ta": 3.63}, "method": "Learned potentials made this structure. NEP89 quenched the two films, and PET-MAD relaxed them, and then, with every mass set to 25 u, melted the middle of the stack at 5000 K, held it at 3200 K for 4.5 ps, cooled it to 1400 K in 9 ps and then to 100 K, and relaxed it. r²SCAN at 500 eV (PAW, Γ point, dipole correction) then relaxed it for up to 12 steps, towards 0.12 eV/Å. Atoms tagged 0 stayed where the potentials put them, and those tagged 2 moved as one body. The undoped stacks' and crystalline oxides' values were calculated beforehand in the DFT code, with the same PAW files. A threshold shift is the vacuum step of a blank, which is the same stack with a layer of HfO₂, less this stack's.", "check_against_measurements": "This method missed its check: for six elements, differences between mean shifts were 0.32 V off, where 0.25 was allowed and predicting no change gives 0.44. That supports a large change's direction, and not its size. The other quantities are unchecked. Measured with Sr alone, in other stacks: the most negative of five caps of unknown dose (Kirsch et al., Applied Physics Letters, 2008), whose shifts were 0.25 to 0.6 V in size (Sivasubramani et al., VLSI Symposium 2007).", "limits": "There is no silicon channel, gate metal or fixed charge, and the layer was put at the interface by hand. The potentials have no explicit long-range electrostatics. PET-MAD's energies favour large dipoles more than r²SCAN's do, so it probably exaggerates differences between layers. The slab's free faces can set its gap. The melt's height is fixed by an assumed volume for each oxide, which the added thickness mostly repeats.", "note": "This is one small glass. Its step scatters from glass to glass by 0.6 to 1.2 V, depending on the layer, so only the mean of many is a prediction. A state's shares are as the DFT code divides it among the atoms, and another division would give other shares.", "zero_of_the_shifts": "The blank only adds HfO₂ to HfO₂, which should shift nothing, yet its vacuum step lies 0.26 ± 0.05 V from that of the stack with no layer, for an unknown cause. So the zero of these shifts is unsure by about that much, and those from the blank were mostly more negative than the measured ones.", "threshold_shift_of_all_cells_V": {"mean": -0.627, "standard_error": 0.074, "cells": 128, "mean_from_the_stack_with_no_layer": -0.362}, "r2SCAN": {"vacuum_step_hafnia_less_silica_eV": -0.678, "slab_gap_eV": 3.809, "highest_filled_state_shares": {"O": 0.92, "Si": 0.04, "Hf": 0.01, "Sr": 0.03, "Ta": 0.01}, "lowest_empty_state_shares": {"O": 0.35, "Si": 0.01, "Hf": 0.03, "Sr": 0.02, "Ta": 0.59}, "threshold_shift_V": -0.947, "largest_force_left_eV_per_angstrom": 0.12, "dopants": {"Sr": {"effective_coordination_number": 4.54, "oxygen_bond_angstrom": 2.489, "share_of_its_oxygens_on_Si": 0.44, "share_of_its_oxygens_on_Hf": 0.44}, "Ta": {"effective_coordination_number": 5.23, "oxygen_bond_angstrom": 1.961, "share_of_its_oxygens_on_Si": 0.28, "share_of_its_oxygens_on_Hf": 0.5}}, "Si_O_Si_bridges": 44, "oxygens_on_one_Si": 8, "O_O_bonds": 0}, "structure_from_the_learned_potentials": {"cell_angstrom": [10.5, 10.5, 30.0], "elements": "O Si O O O O O O O O O O O Si Si Si O O Si Si O O O O Si Si O Si Si O Si O Si O O O O Si O Si Si O O O Si O O O O O Si O O O O O O O Si O Si O Si O O Si Si Si Si O O O O Hf O O O Hf O O O Hf O O Hf O O Hf Hf O O Hf O O O O Hf O O O O Hf Hf O Hf O Hf Hf O Hf O O O Hf O O Hf O O Hf O O O Hf Hf O Hf O O O O Hf Hf O O Hf O O O O O Hf O O O O Sr O O Sr Ta O Sr O O Ta O O Sr O O Ta O O O Ta", "tags": "1001100011101111001100100000111001101100011111010110100111100001110011001211212221112211222111111221212222212112122211212211211122122112211122211111111111111111111111", "positions_angstrom": [[9.288, 7.208, 13.993], [8.002, 7.991, 6.327], [7.133, 3.147, 7.698], [7.856, 6.622, 9.843], [2.615, 5.633, 11.339], [8.863, 3.274, 5.79], [6.727, 7.056, 5.94], [1.797, 2.548, 8.777], [6.304, 2.835, 14.298], [4.61, 4.82, 13.899], [3.381, 7.715, 12.75], [3.029, 1.208, 6.863], [10.077, 9.513, 12.572], [0.038, 8.206, 13.51], [9.848, 3.354, 12.22], [3.297, 4.761, 14.927], [7.755, 9.486, 5.665], [6.931, 1.698, 5.441], [6.038, 4.222, 13.467], [3.342, 9.24, 12.177], [6.109, 5.636, 8.073], [7.339, 0.576, 7.801], [9.417, 4.929, 12.433], [2.779, 5.827, 8.678], [5.842, 5.8, 6.486], [6.678, 1.872, 8.568], [9.803, 2.257, 8.246], [6.895, 0.259, 6.243], [4.478, 8.848, 9.684], [0.505, 3.129, 17.115], [2.285, 6.491, 12.683], [10.271, 7.116, 8.458], [10.006, 3.238, 6.927], [1.841, 9.646, 11.526], [6.188, 3.706, 11.906], [5.298, 10.439, 6.245], [7.098, 5.491, 13.652], [7.012, 2.335, 11.612], [10.113, 4.796, 7.373], [2.876, 5.554, 7.079], [8.895, 7.682, 9.116], [7.137, 2.049, 10.053], [8.493, 2.445, 12.186], [5.843, 8.071, 9.357], [8.757, 5.599, 13.77], [0.086, 3.173, 10.749], [8.03, 8.326, 7.912], [5.047, 5.853, 10.326], [1.516, 6.285, 6.494], [1.037, 8.834, 14.66], [0.197, 9.693, 11.033], [4.183, 9.732, 8.41], [6.332, 1.004, 12.268], [0.881, 2.665, 6.278], [4.234, 6.1, 6.355], [9.667, 8.749, 10.162], [2.207, 5.59, 14.001], [4.492, 9.643, 11.087], [3.453, 6.194, 10.086], [3.01, 3.944, 6.885], [10.464, 6.344, 7.034], [6.355, 4.455, 5.671], [4.367, 0.51, 7.448], [0.106, 2.771, 13.479], [0.237, 0.645, 10.249], [6.26, 6.505, 9.43], [2.219, 2.569, 7.197], [7.271, 3.165, 6.085], [0.355, 2.139, 9.52], [3.282, 7.806, 9.975], [9.401, 7.14, 6.028], [5.075, 1.674, 8.351], [9.221, 7.186, 19.002], [9.113, 10.131, 24.131], [0.987, 0.793, 15.949], [3.808, 9.989, 20.476], [5.613, 8.667, 22.738], [9.059, 5.817, 20.468], [2.113, 0.89, 22.551], [2.114, 3.416, 22.739], [7.364, 0.924, 24.507], [7.506, 8.396, 18.904], [2.566, 3.288, 15.234], [5.392, 10.132, 18.34], [7.362, 7.549, 23.028], [3.862, 6.175, 24.499], [7.35, 7.257, 20.776], [3.89, 3.434, 19.307], [2.114, 10.132, 24.132], [3.864, 8.983, 24.559], [9.111, 0.885, 22.548], [5.569, 0.552, 20.499], [7.375, 1.993, 20.887], [0.3, 4.775, 20.643], [2.087, 7.302, 19.038], [7.353, 4.709, 20.677], [7.354, 3.233, 19.188], [3.864, 0.925, 24.502], [2.114, 8.665, 22.74], [7.213, 9.97, 20.409], [5.614, 6.141, 22.546], [2.103, 5.895, 20.465], [3.863, 2.3, 23.032], [9.113, 3.41, 22.743], [5.614, 4.884, 24.128], [7.36, 3.735, 24.558], [3.862, 7.551, 23.029], [0.286, 3.333, 19.172], [7.362, 8.983, 24.554], [3.737, 8.509, 19.043], [3.723, 2.063, 20.895], [0.365, 3.732, 24.558], [9.035, 4.502, 18.732], [5.614, 10.134, 24.131], [9.115, 8.662, 22.74], [0.361, 6.173, 24.508], [9.046, 0.588, 20.399], [3.876, 7.332, 20.855], [9.117, 6.134, 22.547], [2.068, 0.691, 20.394], [2.108, 6.139, 22.549], [3.864, 3.734, 24.557], [4.076, 2.72, 17.278], [0.342, 8.55, 19.284], [0.363, 7.545, 23.033], [9.136, 9.698, 18.882], [5.623, 5.973, 20.392], [3.363, 8.44, 16.85], [0.364, 8.982, 24.559], [7.363, 6.176, 24.499], [5.53, 2.019, 19.172], [2.113, 4.883, 24.131], [7.362, 2.297, 23.033], [0.367, 7.285, 20.94], [2.13, 4.455, 18.973], [0.364, 2.297, 23.032], [5.613, 3.417, 22.737], [0.391, 10.037, 20.689], [5.63, 4.533, 18.882], [0.441, 2.057, 20.844], [5.616, 0.891, 22.55], [9.114, 4.882, 24.131], [0.361, 0.922, 24.503], [9.116, 2.002, 18.994], [5.486, 7.432, 18.856], [6.979, 2.187, 17.21], [1.676, 1.129, 13.499], [0.453, 8.432, 17.176], [5.67, 0.507, 15.457], [9.071, 2.526, 15.652], [5.146, 1.193, 13.719], [1.967, 9.842, 18.615], [5.351, 7.117, 16.176], [3.781, 10.168, 13.439], [9.097, 4.829, 15.119], [5.343, 1.208, 17.204], [3.705, 5.482, 16.256], [3.905, 4.838, 20.763], [9.511, 6.506, 16.726], [7.485, 7.808, 17.053], [2.102, 1.975, 18.78], [2.147, 2.199, 16.741], [3.278, 0.534, 16.558], [3.814, 2.251, 13.223], [0.854, 7.228, 12.503], [1.836, 9.463, 16.471]]}, "structure_after_r2SCAN": {"cell_angstrom": [10.5, 10.5, 30.0], "elements": "O Si O O O O O O O O O O O Si Si Si O O Si Si O O O O Si Si O Si Si O Si O Si O O O O Si O Si Si O O O Si O O O O O Si O O O O O O O Si O Si O Si O O Si Si Si Si O O O O Hf O O O Hf O O O Hf O O Hf O O Hf Hf O O Hf O O O O Hf O O O O Hf Hf O Hf O Hf Hf O Hf O O O Hf O O Hf O O Hf O O O Hf Hf O Hf O O O O Hf Hf O O Hf O O O O O Hf O O O O Sr O O Sr Ta O Sr O O Ta O O Sr O O Ta O O O Ta", "tags": "1001100011101111001100100000111001101100011111010110100111100001110011001211212221112211222111111221212222212112122211212211211122122112211122211111111111111111111111", "positions_angstrom": [[9.028, 7.397, 13.825], [8.002, 7.991, 6.327], [7.133, 3.147, 7.698], [7.843, 6.628, 9.837], [2.489, 5.76, 11.312], [8.863, 3.274, 5.79], [6.727, 7.056, 5.94], [1.797, 2.548, 8.777], [6.145, 3.025, 14.219], [4.366, 4.906, 13.715], [3.242, 7.842, 12.737], [3.029, 1.208, 6.863], [9.943, 9.691, 12.493], [-0.18, 8.37, 13.438], [9.727, 3.512, 12.174], [3.094, 4.92, 14.806], [7.755, 9.486, 5.665], [6.931, 1.698, 5.441], [5.823, 4.356, 13.306], [3.248, 9.362, 12.151], [6.109, 5.636, 8.073], [7.339, 0.576, 7.801], [9.323, 5.098, 12.359], [2.779, 5.827, 8.678], [5.842, 5.8, 6.486], [6.678, 1.872, 8.568], [9.803, 2.257, 8.246], [6.895, 0.259, 6.243], [4.467, 8.873, 9.699], [-0.018, 3.467, 17.022], [2.112, 6.655, 12.618], [10.271, 7.116, 8.458], [10.006, 3.238, 6.927], [1.765, 9.739, 11.478], [5.949, 3.714, 11.783], [5.298, 10.439, 6.245], [6.889, 5.623, 13.351], [6.877, 2.391, 11.598], [10.113, 4.796, 7.373], [2.876, 5.554, 7.079], [8.895, 7.682, 9.116], [7.104, 2.01, 10.064], [8.333, 2.663, 12.174], [5.834, 8.089, 9.391], [8.525, 5.77, 13.618], [-0.005, 3.266, 10.714], [8.03, 8.326, 7.912], [5.004, 5.89, 10.327], [1.516, 6.285, 6.494], [0.714, 9.026, 14.647], [0.131, 9.781, 10.99], [4.183, 9.732, 8.41], [6.228, 1.085, 12.319], [0.881, 2.665, 6.278], [4.234, 6.1, 6.355], [9.646, 8.788, 10.122], [1.985, 5.766, 13.929], [4.438, 9.698, 11.081], [3.413, 6.239, 10.086], [3.01, 3.944, 6.885], [10.464, 6.344, 7.034], [6.355, 4.455, 5.671], [4.367, 0.51, 7.448], [-0.047, 2.929, 13.443], [0.178, 0.731, 10.236], [6.239, 6.518, 9.436], [2.219, 2.569, 7.197], [7.271, 3.165, 6.085], [0.332, 2.208, 9.524], [3.255, 7.846, 9.947], [9.401, 7.14, 6.028], [5.075, 1.674, 8.351], [8.567, 7.559, 18.935], [8.463, 10.5, 24.089], [0.49, 1.082, 15.893], [3.186, 10.359, 20.414], [4.963, 9.036, 22.696], [8.432, 6.197, 20.416], [1.463, 1.259, 22.509], [1.464, 3.785, 22.697], [6.714, 1.294, 24.465], [6.848, 8.794, 18.869], [2.229, 3.527, 15.16], [4.903, 10.447, 18.336], [6.712, 7.918, 22.986], [3.212, 6.544, 24.457], [6.71, 7.626, 20.731], [3.27, 3.778, 19.302], [1.464, 10.502, 24.09], [3.214, 9.352, 24.517], [8.461, 1.254, 22.506], [4.966, 0.889, 20.485], [6.751, 2.363, 20.834], [-0.336, 5.126, 20.569], [1.436, 7.654, 19.014], [6.739, 5.08, 20.629], [6.737, 3.599, 19.132], [3.214, 1.294, 24.46], [1.464, 9.035, 22.698], [6.615, 10.327, 20.439], [4.964, 6.511, 22.504], [1.457, 6.237, 20.429], [3.213, 2.669, 22.99], [8.463, 3.78, 22.701], [4.964, 5.253, 24.086], [6.71, 4.104, 24.516], [3.212, 7.92, 22.987], [-0.331, 3.69, 19.09], [6.712, 9.352, 24.512], [3.108, 8.828, 19.045], [3.082, 2.423, 20.869], [-0.285, 4.101, 24.516], [8.414, 4.868, 18.66], [4.964, 10.503, 24.089], [8.465, 9.031, 22.698], [-0.289, 6.542, 24.466], [8.434, 0.967, 20.359], [3.234, 7.693, 20.82], [8.467, 6.504, 22.505], [1.439, 1.056, 20.357], [1.458, 6.508, 22.507], [3.214, 4.103, 24.515], [3.493, 3.044, 17.292], [-0.316, 8.908, 19.228], [-0.287, 7.914, 22.991], [8.489, 10.082, 18.842], [5.001, 6.316, 20.356], [2.774, 8.749, 16.89], [-0.286, 9.351, 24.517], [6.713, 6.545, 24.457], [4.903, 2.337, 19.149], [1.463, 5.252, 24.089], [6.712, 2.667, 22.991], [-0.3, 7.644, 20.889], [1.524, 4.808, 18.93], [-0.286, 2.666, 22.99], [4.963, 3.786, 22.695], [-0.234, 10.396, 20.632], [5.002, 4.855, 18.879], [-0.19, 2.424, 20.782], [4.966, 1.26, 22.508], [8.464, 5.251, 24.089], [-0.289, 1.292, 24.461], [8.51, 2.362, 18.929], [4.856, 7.763, 18.819], [6.366, 2.584, 17.193], [1.493, 1.267, 13.506], [-0.198, 8.786, 17.113], [5.285, 0.77, 15.515], [8.576, 2.767, 15.576], [4.974, 1.354, 13.726], [1.343, 10.187, 18.563], [4.757, 7.657, 16.087], [3.666, 10.295, 13.404], [8.746, 5.082, 15.031], [4.767, 1.539, 17.218], [3.576, 5.681, 16.084], [3.268, 5.203, 20.733], [8.817, 6.862, 16.648], [6.868, 8.245, 16.999], [1.5, 2.308, 18.724], [1.623, 2.533, 16.677], [2.791, 0.849, 16.5], [3.624, 2.382, 13.238], [0.694, 7.42, 12.446], [1.259, 9.778, 16.495]]}, "run_times": ["melt and quench of 2 cells with the learned potential PET-MAD, 64 runs (166 atoms): 3,141 to 6,192 s each on 4 vCPUs (AMD EPYC).", "r²SCAN relaxation, 128 runs (166 atoms): 117 to 1,399 s each on 16 vCPUs (AMD EPYC, Intel Xeon).", "HSE06 single point, 4 runs (166 atoms): 472 to 750 s each on 16 vCPUs (AMD EPYC, Intel Xeon)."]}